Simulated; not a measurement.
{"step": "N2H4* + I* → NH2NH* + HI*", "covered_by": "I*, 6 in the cell, or 5.4 a nm²", "face": "Mo(321)", "about": "Part of a network of reactions for the thermal atomic layer deposition of Mo on itself. The slab was cut from the crystal at rev-vdW-DF2's lattice (a = 3.149 Å), and is 8.2 Å thick, with its lowest 45% of atoms held. It has narrow (110) terraces, between close-packed steps. In rev-vdW-DF2's tests of this slab with Cl, CO and an adatom, a finer k-mesh than the energies' moved an energy of adsorption by up to 0.02 eV (0.9%), a wider cell (where the site was the same) by 0.010 eV (0.5%), and more held layers by 0.007 eV (0.4%), where the percentages are of those energies' mean size.", "method": "Plane-wave PAW DFT in our DFT code. rev-vdW-DF2 made the structures and vibrations, from starts that learned potentials proposed, and r²SCAN+rVV10, optB88-vdW and RPBE are single points on those structures. optB88-vdW is close kin to rev-vdW-DF2, so their agreement shows little. RPBE has no dispersion, so it binds large fragments too weakly, to the slab and to each other. A star marks what is adsorbed. Energies are electronic, with no zero-point energy unless they say so. PET-MAD ran with D3 dispersion. The slab is Mo66, with its lowest 30 atoms held, in a cell of 1.11 nm² by 27.5 Å, with a dipole correction. Its k-mesh is 2×2 shifted for structures and 3×3 for energies, which are extrapolated from a Gaussian smearing of 0.2 eV. Each energy had a search for lower electronic states. rev-vdW-DF2's also tested for a magnet, and the other methods have spin only where it found one. In a bond or a structure the slab's atoms are marked (s) and the layer's (l), and z is from the slab's highest atom under the layer alone. Atoms count as bonded within 1.22 times the sum of their covalent radii plus 0.1 Å, and hollows of different stacking aren't told apart. Wavenumbers are with the slab held still, so by the reduced mass the stretch of a bond to one of its atoms is too low, by up to about half where that atom is much the lighter. The layer is held still too, so the stretch of a heavy atom's bond to one of its light atoms can be several times too low. The layer's copies are spectators, and whatever the equation names is added to them. Every structure has that same count, which stay whole on the slab but are arranged anew, and its energy is taken against the layer alone, as its own search arranged it, which needn't be the lowest way. What is added can squeeze the spectators into the rest of a small cell, which can cost more than on a wide face at this coverage. Only a metal atom that is added, bare or in a complex, may bond to spectators, and not if one of its ligands is their like. Any other bond to one counts as another species, and so as another step. Whether such a layer would form, or last at a process's temperature, isn't tested here. Each reactant and product is at its lowest found, in a cell of its own with the whole layer.", "the_layer_alone_in_rev-vdW-DF2": {"copies_by_their_bonds": {"I to 3 Mo": 3, "I to 2 Mo": 3}}, "search": "The learned potential PET-MAD began 18 scans and 40 guesses with the bonds half made, tried tops in 112 further arrangements of the spectators, and refined the lowest. DFT tried 2 of its lowest paths, and a lower one may exist. Moves between sites, of the spectators too, are taken to be faster than the step.", "known_errors": ["Against 15 barriers of small molecules on Ru, Rh, Ir and NiAl, derived from measurements (three are those of functionals that match molecular beams, one of them RPBE), the mean absolute error was 0.41 eV (46% of the mean size) in rev-vdW-DF2, 0.50 (55%) in r²SCAN+rVV10, 0.35 (39%) in optB88-vdW and 0.16 (18%) in RPBE. On average rev-vdW-DF2 put the 7 from the gas 0.56 eV (77%) too low, the 5 splittings on the surface 0.29 eV (31%) too low and the 3 recombinations 0.28 eV (22%) too high. In rev-vdW-DF2, 29 differences between them of over 0.2 eV (0.87 on average) were 58% off, and 86% had the right sign. So rev-vdW-DF2 missed our pass mark (0.2 eV and 25%, with differences under 50% off and 85% right in sign). RPBE met it. Trends between faces are barely tested. No measured case had a halogen, a precursor or a large ligand, or was on Mo or a silicide.", "That check is of clean faces. Among spectators only two values were checked, water's binding among O on Ru and CO's barrier to burning among O on Rh (with 0.44 of a layer, against the measured 0.5), and the mean absolute error was 0.18 eV (20% of the mean size) in rev-vdW-DF2, 0.33 (37%) in r²SCAN+rVV10, 0.18 (21%) in optB88-vdW and 0.27 (30%) in RPBE. These are too few for a pass.", "A lower arrangement may exist. A fragment that is no step's reactant has seldom had such a start.", "Of 161 random states and tops on covered faces, a search twice as long from another seed found one lower by over 0.1 eV for 29 (18%), by 1.12 eV at most, and only a higher one for 25. It found one for 1 of the 2 that had none.", "In 14 random cases with no spin in the narrower cells, VASP's r²SCAN+rVV10 gave the saddles' heights over their two ends within 0.008 eV of this program's on average (1.0% of their mean size), and 0.04 eV at worst."], "outcome": "The top is a saddle that was converged on DFT's forces, with a negative curvature along its mode. DFT relaxations from its two sides gave the structures before and after it. Those could stop at 0.05 eV/Å, so either may be a shelf and no true minimum.", "top_above_the_reactants_eV": {"covered": {"rev-vdW-DF2": 1.41, "r²SCAN+rVV10": 1.48, "optB88-vdW": 1.41, "RPBE": 1.01, "range": "0.47 eV, 35% of their mean size (0.07 eV without RPBE)"}, "clean": {"rev-vdW-DF2": 1.77, "r²SCAN+rVV10": 1.99, "optB88-vdW": 1.75, "RPBE": 1.87}}, "top_above_the_products_eV": {"covered": {"rev-vdW-DF2": 0.35, "r²SCAN+rVV10": 0.32, "optB88-vdW": 0.43, "RPBE": 0.41, "range": "0.11 eV, 29% of their mean size (0.11 eV without RPBE)"}, "clean": {"rev-vdW-DF2": 0.44, "r²SCAN+rVV10": 0.49, "optB88-vdW": 0.42, "RPBE": 0.45}}, "reaction_energy_eV": {"covered": {"rev-vdW-DF2": 1.06, "r²SCAN+rVV10": 1.16, "optB88-vdW": 0.98, "RPBE": 0.6, "range": "0.56 eV, 59% of their mean size (0.18 eV without RPBE)", "signs": "agree"}, "clean": {"rev-vdW-DF2": 1.33, "r²SCAN+rVV10": 1.5, "optB88-vdW": 1.33, "RPBE": 1.43}}, "rise_of_the_top_from_the_clean_face_eV": {"rev-vdW-DF2": 1.51, "r²SCAN+rVV10": 1.58, "optB88-vdW": 1.55, "RPBE": 1.65, "range": "0.14 eV, 9% of their mean size (0.07 eV without RPBE)", "signs": "agree"}, "rates": {"about": "By transition-state theory, at kT/h over the highest in free energy of the top and the two sides, with no tunnelling, diffusion or count of equivalent paths. Where two fragments meet, a constant is per site, and is to be multiplied by both coverages. The adsorbate's atoms vibrate harmonically on a rigid slab, with imaginary modes and those under 50 cm⁻¹ raised to that, which understates the entropy of what is loosely bound. They leave out the layer's own vibrations and the entropy of its arrangements.", "°C": [200, 300, 400], "forward": {"rev-vdW-DF2_zero_point_change_to_the_top_eV": -0.19, "rev-vdW-DF2_prefactor_over_the_top_at_300_°C_per_s": "1.5e+13", "log10_rate_constant_per_s": {"rev-vdW-DF2": [0.1, 2.4, 4.0], "r²SCAN+rVV10": [-0.7, 1.8, 3.5], "optB88-vdW": [0.0, 2.4, 4.0], "RPBE": [4.4, 5.9, 7.1], "range": [5.1, 4.1, 3.6], "range_without_RPBE": [0.8, 0.6, 0.5]}}, "backward": {"rev-vdW-DF2_zero_point_change_to_the_top_eV": -0.01, "rev-vdW-DF2_prefactor_over_the_top_at_300_°C_per_s": "1.1e+12", "log10_rate_constant_per_s": {"rev-vdW-DF2": [8.5, 9.1, 9.5], "r²SCAN+rVV10": [8.8, 9.4, 9.7], "optB88-vdW": [7.6, 8.4, 8.9], "RPBE": [7.9, 8.6, 9.1], "range": [1.2, 1.0, 0.8], "range_without_RPBE": [1.2, 1.0, 0.8]}}}, "in_rev-vdW-DF2": {"apart": {"N2H4*": "N to 1 Mo (×2)", "I*": "I to 3 Mo", "HI*": "it lies clear of the slab", "NH2NH*": "N to 2 Mo; N to 1 Mo"}, "along_the_path": {"before": {"eV_against_the_top_on_the_structures_mesh": -1.31, "parting_N1–H3_Å": 1.04, "forming_H3–I7_Å": 3.21, "bonded": "N to 1 Mo (×2); I to 2 Mo"}, "top": {"eV_against_the_top_on_the_structures_mesh": 0.0, "parting_N1–H3_Å": 1.58, "forming_H3–I7_Å": 1.75, "bonded": "N to 2 Mo; N to 1 Mo"}, "after": {"eV_against_the_top_on_the_structures_mesh": -0.16, "parting_N1–H3_Å": 3.06, "forming_H3–I7_Å": 1.65, "bonded": "N to 2 Mo; N to 1 Mo"}}, "at_the_top": {"bonds_to_the_slab_Å": {"N1–Mo(s)": [2.2, 2.31], "N4–Mo(s)": [2.2]}, "own_bonds_Å": {"N1–H2": 1.03, "N1–N4": 1.44, "N4–H5": 1.03, "N4–H6": 1.03, "H3–I7": 1.75}, "bader_charge_e": -0.49, "bader_charges_e": {"N1": -0.79, "H2": 0.38, "H3": 0.12, "N4": -0.74, "H5": 0.39, "H6": 0.4, "I7": -0.24}, "work_function_eV": {"the_layer_alone": 4.39, "with_it": 4.72}, "wavenumbers_cm-1": "332i 18 26 78 174 222 360 380 548 571 785 897 942 1049 1115 1204 1375 1536 3263 3288 3353", "to_the_nearest_spectators_Å": ["H2–I(l) 2.71", "H6–I(l) 3.05", "N1–I(l) 3.33"], "structure_Å": "N1 0.00 0.00 1.86; H2 -0.82 -0.34 2.38; H3 0.89 -0.26 3.14; N4 -0.07 1.44 1.84; H5 -0.51 1.82 2.69; H6 0.88 1.82 1.73; I7 1.59 -0.19 4.74; Mo(s) -1.19 0.81 0.05; Mo(s) 0.74 -1.05 0.07; I(l) -3.28 0.76 2.11; I(l) 1.08 4.87 1.72; I(l) 0.59 -3.27 1.90"}}, "notes": ["HI* is bound differently on the clean face (I to 2 Mo), so the two faces' values are of unlike states."], "run_times": ["a search for a fragment's layers with the learned potential PET-MAD (78 atoms): 1,413 s on 16 vCPUs (AMD EPYC).", "anneals by molecular dynamics, and relaxations with a learned potential, and not DFT (72 atoms): 88 s on one shared H100.", "relaxations with a learned potential, and not DFT (72 atoms): 1 s on one shared H100.", "rev-vdW-DF2 relaxation of a slab in our DFT code, 5 runs (72 atoms): 96 to 126 s each on 16 vCPUs (AMD EPYC).", "rev-vdW-DF2 single point on a slab in our DFT code, with a search for lower electronic states, 4 runs (72 to 79 atoms): 46 to 505 s each on 16 vCPUs (AMD EPYC, Intel Xeon).", "a search for a fragment's poses with the learned potential PET-MAD (72 atoms): 180 s on 16 vCPUs (AMD EPYC).", "a search for a step's saddles with the learned potential PET-MAD, 2 runs (73 to 79 atoms): 1,063 to 1,285 s each on 16 vCPUs (AMD EPYC).", "a search for a fragment's poses among spectators with the learned potential PET-MAD (78 atoms): 163 s on 16 vCPUs (AMD EPYC).", "rev-vdW-DF2 search for a saddle and its ends in our DFT code, with the learned potential PET-MAD choosing the steps (79 atoms): 2,287 s on 16 vCPUs (Intel Xeon).", "r²SCAN+rVV10 single point on a slab in our DFT code, with a search for lower electronic states, 2 runs (72 to 79 atoms): 166 to 286 s each on 16 vCPUs (AMD EPYC, Intel Xeon).", "optB88-vdW single point on a slab in our DFT code, with a search for lower electronic states, 2 runs (72 to 79 atoms): 69 to 70 s each on 16 vCPUs (AMD EPYC).", "RPBE single point on a slab in our DFT code, with a search for lower electronic states, 2 runs (72 to 79 atoms): 52 to 72 s each on 16 vCPUs (AMD EPYC).", "rev-vdW-DF2 force constants of an adsorbate by finite differences in our DFT code, 2 runs (79 atoms): 324 to 890 s each on 16 vCPUs (AMD EPYC, Intel Xeon)."]}